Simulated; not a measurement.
{"formula": "YAg", "space_group": "Pm-3m", "property": "relaxed structure and ground state", "method": {"name": "PBEsol", "program": "VASP 6.6.1", "in_general": "The crystal is relaxed with density functional theory in VASP, a plane-wave PAW code, using PBEsol, a GGA functional, with spin. DFT starts from a learned potential's guess (PET-MAD or PET-OMat) where that lies near the starting structure, and from the starting structure too where the guess goes far. A few collinear magnetic orders are tried wherever a moment survives, and the relaxation keeps the starting symmetry unless such an order lowers it. All this is at 0 K, for perfectly ordered crystals, without zero-point energy, spin–orbit coupling, a Hubbard U or long-range dispersion forces. VASP gives the energies, forces and stresses, and our own optimiser moves the atoms and the cell, with the stress corrected for the finite cutoff."}, "values": {"volume_Å3_per_atom": 23.0, "density_g_per_cm3": 7.1, "formation_energy_eV_per_atom": -0.351, "band_gap_eV": 0.0, "magnetic_order": "none"}, "structure": {"cell": {"a": 3.583}, "sites": [["Y", "1a", 0, 0, 0], ["Ag", "1b", 0.5, 0.5, 0.5]], "relaxed_in": "PBEsol", "starting_structure": "a measured one from the Crystallography Open Database", "before_relaxation": {"space_group": "Pm-3m", "cell": {"a": 3.61}, "sites": [["Y", "1a", 0, 0, 0], ["Ag", "1b", 0.5, 0.5, 0.5]]}}, "measured": ["Measured at an unlisted temperature: a = 3.610 Å (IMD special report series 10, 303, 1964; COD 1509564). The relaxed volume is 2.2% smaller."], "notes_on_the_results": {"notes": ["Relaxed YAg: space group Pm-3m, 2 atoms in the primitive cell, 23.00 Å³ per atom, 7.10 g/cm³", "Neighbours: Y has 8 Ag at 3.10 Å and 6 Y at 3.58 Å. Ag has 8 Y at 3.10 Å and 6 Ag at 3.58 Å.", "Formation energy: −0.351 eV per atom, from hcp Y (space group P6_3/mmc) and fcc Ag (space group Fm-3m).", "Magnetism: no moments. No lower state came from starting with parallel or opposed spins.", "Band gap (PBEsol): none, so it is a metal. The density of states at the Fermi level, averaged over about 0.1 eV, is 0.59 per eV per atom."]}, "run_times": {"this_calculation": ["VASP, PBEsol single point, 6 runs (light settings): from 6 s (2 atoms, 864 k-points) to 56 s (4 atoms, 432 k-points, spin-polarised) on 16 vCPUs (Intel Xeon), summing to 2.4 min.", "The learned potential PET-OMat, finite-difference Hessian to precondition DFT's relaxation, 2 runs (2 atoms): 7 to 8 s each on 4 vCPUs (AMD EPYC).", "VASP, PBEsol relaxation, 2 runs (2 atoms, 3 steps): 20 s (11×11×11 k-mesh) and 32 s (2,916 k-points) on 16 vCPUs (Intel Xeon).", "VASP, PBEsol single point with band energies (2 atoms, 11×11×11 k-mesh, bands at 118 k-points): 18 s on 16 vCPUs (Intel Xeon).", "Together these used 57 vCPU-minutes."]}}